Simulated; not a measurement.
{"material": "amorphous SiO₂/largely crystalline HfO₂ with an oxide layer of 50% La and 50% Th", "family": "dipole layers between amorphous silica and largely crystalline hafnia", "design": {"dopant": "Th", "codopant": "La", "share": 50}, "added_cations_1e14_per_cm2": {"La": 3.63, "Th": 3.63}, "method": "Learned potentials made this structure. NEP89 quenched the two films, and PET-MAD relaxed them, and then, with every mass set to 25 u, melted the middle of the stack at 5000 K, held it at 3200 K for 4.5 ps, cooled it to 1400 K in 9 ps and then to 100 K, and relaxed it. r²SCAN at 500 eV (PAW, Γ point, dipole correction) then relaxed it for up to 12 steps, towards 0.12 eV/Å. Atoms tagged 0 stayed where the potentials put them, and those tagged 2 moved as one body. The undoped stacks' and crystalline oxides' values were calculated beforehand in the DFT code, with the same PAW files. A threshold shift is the vacuum step of a blank, which is the same stack with a layer of HfO₂, less this stack's.", "check_against_measurements": "This method missed its check: for six elements, differences between mean shifts were 0.32 V off, where 0.25 was allowed and predicting no change gives 0.44. That supports a large change's direction, and not its size. The other quantities are unchecked. No measured shift was compared for Th.", "limits": "There is no silicon channel, gate metal or fixed charge, and the layer was put at the interface by hand. The potentials have no explicit long-range electrostatics. PET-MAD's energies favour large dipoles more than r²SCAN's do, so it probably exaggerates differences between layers. The slab's free faces can set its gap. The melt's height is fixed by an assumed volume for each oxide, which the added thickness mostly repeats.", "note": "This is one small glass. Its step scatters from glass to glass by 0.6 to 1.2 V, depending on the layer, so only the mean of many is a prediction. A state's shares are as the DFT code divides it among the atoms, and another division would give other shares.", "zero_of_the_shifts": "The blank only adds HfO₂ to HfO₂, which should shift nothing, yet its vacuum step lies 0.26 ± 0.05 V from that of the stack with no layer, for an unknown cause. So the zero of these shifts is unsure by about that much, and those from the blank were mostly more negative than the measured ones.", "threshold_shift_of_all_cells_V": {"mean": -0.472, "standard_error": 0.069, "cells": 128, "mean_from_the_stack_with_no_layer": -0.207}, "r2SCAN": {"vacuum_step_hafnia_less_silica_eV": -0.74, "slab_gap_eV": 3.665, "highest_filled_state_shares": {"Si": 0.0, "O": 0.95, "Hf": 0.04, "Th": 0.01, "La": 0.0}, "lowest_empty_state_shares": {"Si": 0.0, "O": 0.52, "Hf": 0.37, "Th": 0.01, "La": 0.1}, "threshold_shift_V": -0.678, "largest_force_left_eV_per_angstrom": 0.11, "dopants": {"La": {"effective_coordination_number": 5.17, "oxygen_bond_angstrom": 2.433, "share_of_its_oxygens_on_Si": 0.48, "share_of_its_oxygens_on_Hf": 0.62}, "Th": {"effective_coordination_number": 6.19, "oxygen_bond_angstrom": 2.366, "share_of_its_oxygens_on_Si": 0.43, "share_of_its_oxygens_on_Hf": 0.57}}, "Si_O_Si_bridges": 40, "oxygens_on_one_Si": 16, "O_O_bonds": 0}, "structure_from_the_learned_potentials": {"cell_angstrom": [10.5, 10.5, 30.0], "elements": "Si O O Si Si Si Si O O Si Si O Si O O O O O O Si O O Si O O O O Si O Si O Si O O O O O O Si O O O Si O Si O Si Si O Si O Si Si O O Si O O O O O O O Si O Si O O O O O O O O O Hf Hf Hf O O O Hf O Hf O Hf O Hf Hf Hf O O O Hf O O Hf Hf O O Hf Hf O O O Hf O O Hf O O Hf O O O O O Hf Hf O O Hf O O Hf O O Hf Hf O O O O O O O O O O O Hf O O O O O O O Th Th Th O La O O Th O O La O La O La O O O", "tags": "0001100000110101011101100110010111110111010011111000110111100100101010101212122222122221221121121121212111221112112121221122122221112112112111221111111111111111111111", "positions_angstrom": [[0.76, 0.581, 6.095], [4.452, 4.374, 8.261], [8.65, 3.185, 6.984], [5.664, 3.893, 14.867], [9.523, 4.808, 10.734], [4.683, 7.5, 6.795], [5.706, 1.906, 6.188], [0.191, 9.733, 6.802], [2.17, 0.05, 5.443], [8.631, 1.666, 6.395], [7.094, 6.412, 10.978], [2.785, 5.768, 9.637], [9.533, 9.768, 7.945], [2.632, 4.004, 15.052], [4.379, 6.017, 6.182], [7.022, 5.213, 17.544], [1.183, 1.844, 7.021], [1.503, 0.858, 10.744], [9.892, 3.571, 11.715], [9.58, 0.848, 15.17], [5.341, 3.475, 5.923], [5.513, 10.047, 9.663], [4.645, 4.724, 12.132], [3.704, 10.429, 7.698], [3.813, 7.754, 8.151], [1.545, 7.41, 12.693], [7.997, 5.086, 11.091], [9.352, 4.511, 7.588], [2.787, 3.875, 6.284], [9.976, 2.277, 12.72], [4.206, 8.718, 5.804], [8.657, 6.749, 14.548], [10.146, 10.091, 9.378], [0.621, 8.786, 16.423], [2.12, 6.967, 15.118], [9.818, 1.853, 16.407], [7.197, 1.58, 5.645], [7.833, 7.638, 11.677], [3.326, 4.256, 9.416], [5.701, 5.913, 11.674], [8.646, 0.603, 7.638], [4.057, 3.912, 10.827], [1.56, 3.396, 7.232], [2.054, 3.38, 8.777], [3.174, 7.323, 9.567], [7.172, 3.548, 15.353], [0.784, 7.58, 11.285], [3.058, 1.027, 11.206], [4.317, 7.795, 10.621], [7.62, 7.162, 7.943], [9.89, 1.242, 5.402], [4.726, 0.668, 8.728], [4.874, 9.288, 10.986], [3.232, 1.786, 12.586], [8.622, 8.436, 7.94], [0.165, 0.003, 10.819], [6.995, 6.786, 9.388], [3.883, 1.504, 9.855], [5.275, 5.42, 15.366], [9.582, 4.357, 9.184], [0.354, 4.46, 6.953], [0.022, 9.046, 11.601], [4.675, 0.869, 5.468], [4.265, 4.461, 6.637], [9.688, 0.955, 11.714], [3.661, 10.243, 6.073], [1.731, 7.967, 10.009], [8.454, 5.859, 7.359], [10.455, 6.165, 11.033], [5.608, 1.663, 7.805], [8.924, 1.746, 13.892], [6.298, 7.531, 7.056], [2.464, 8.436, 20.578], [6.525, 1.584, 24.596], [4.901, 5.011, 20.946], [5.087, 1.583, 23.07], [6.19, 4.732, 19.332], [10.342, 5.078, 23.066], [6.199, 10.332, 22.783], [8.97, 5.077, 24.534], [3.673, 6.838, 22.59], [10.337, 1.582, 23.067], [3.791, 0.483, 16.464], [5.084, 8.584, 23.076], [3.671, 10.336, 22.587], [7.672, 10.331, 24.168], [8.931, 3.323, 22.582], [3.487, 6.787, 20.254], [7.675, 6.83, 24.168], [7.676, 3.328, 24.166], [7.26, 2.992, 19.462], [10.236, 5.1, 20.939], [3.714, 8.588, 24.548], [9.003, 3.474, 20.364], [2.48, 5.105, 19.958], [8.925, 6.833, 22.583], [9.247, 10.12, 20.463], [6.116, 8.531, 19.3], [1.273, 8.583, 24.595], [0.453, 4.95, 16.187], [2.422, 6.833, 24.172], [1.065, 8.654, 14.428], [6.208, 3.331, 22.774], [9.805, 1.569, 20.813], [7.816, 5.402, 20.31], [3.434, 10.156, 20.418], [0.958, 3.33, 22.775], [6.531, 5.079, 24.596], [0.785, 1.612, 18.437], [2.094, 0.008, 18.853], [8.608, 10.089, 15.528], [2.424, 3.33, 24.169], [1.925, 2.374, 17.072], [4.945, 8.626, 20.96], [0.951, 6.832, 22.782], [7.781, 8.768, 20.327], [0.949, 10.334, 22.781], [9.28, 6.792, 20.45], [2.42, 10.334, 24.172], [8.966, 8.583, 24.538], [9.657, 7.319, 18.613], [9.272, 8.698, 17.256], [3.715, 1.583, 24.544], [3.68, 3.329, 22.586], [3.435, 3.351, 20.484], [6.2, 6.834, 22.784], [1.278, 5.08, 24.595], [10.336, 8.583, 23.068], [5.091, 5.08, 23.071], [2.929, 7.063, 18.25], [5.386, 6.729, 19.0], [10.296, 8.581, 20.995], [8.922, 10.333, 22.581], [9.619, 7.912, 13.964], [4.458, 1.525, 20.812], [6.526, 8.582, 24.598], [1.832, 2.408, 19.914], [9.668, 10.339, 18.51], [1.273, 1.586, 24.596], [7.166, 8.498, 17.543], [6.443, 6.828, 16.413], [4.76, 9.924, 18.761], [3.719, 5.082, 24.54], [8.965, 1.577, 24.541], [4.823, 7.978, 16.107], [8.654, 6.819, 16.197], [4.5, 3.562, 18.675], [5.428, 3.816, 13.232], [1.248, 5.136, 13.934], [2.669, 1.73, 14.817], [8.982, 4.108, 16.517], [5.756, 9.234, 12.325], [7.991, 9.4, 12.957], [9.972, 3.341, 18.627], [2.864, 9.454, 14.506], [2.97, 8.965, 17.109], [0.465, 0.212, 14.518], [3.424, 5.509, 12.836], [4.249, 7.536, 13.846], [4.799, 2.691, 15.567], [5.267, 1.626, 17.586], [7.084, 7.27, 14.394], [2.4, 4.83, 17.367], [3.488, 9.983, 11.418], [9.208, 5.295, 14.175], [0.781, 2.736, 13.556]]}, "structure_after_r2SCAN": {"cell_angstrom": [10.5, 10.5, 30.0], "elements": "Si O O Si Si Si Si O O Si Si O Si O O O O O O Si O O Si O O O O Si O Si O Si O O O O O O Si O O O Si O Si O Si Si O Si O Si Si O O Si O O O O O O O Si O Si O O O O O O O O O Hf Hf Hf O O O Hf O Hf O Hf O Hf Hf Hf O O O Hf O O Hf Hf O O Hf Hf O O O Hf O O Hf O O Hf O O O O O Hf Hf O O Hf O O Hf O O Hf Hf O O O O O O O O O O O Hf O O O O O O O Th Th Th O La O O Th O O La O La O La O O O", "tags": "0001100000110101011101100110010111110111010011111000110111100100101010101212122222122221221121121121212111221112112121221122122221112112112111221111111111111111111111", "positions_angstrom": [[0.76, 0.581, 6.095], [4.452, 4.374, 8.261], [8.65, 3.185, 6.984], [5.727, 3.794, 14.77], [9.517, 4.813, 10.726], [4.683, 7.5, 6.795], [5.706, 1.906, 6.188], [0.191, 9.733, 6.802], [2.17, 0.05, 5.443], [8.631, 1.666, 6.395], [7.097, 6.415, 10.952], [2.785, 5.755, 9.65], [9.533, 9.768, 7.945], [2.704, 3.889, 14.941], [4.379, 6.017, 6.182], [7.098, 5.132, 17.401], [1.183, 1.844, 7.021], [1.492, 0.892, 10.714], [9.915, 3.558, 11.666], [9.599, 0.776, 15.071], [5.341, 3.475, 5.923], [5.516, 10.042, 9.64], [4.694, 4.676, 12.086], [3.704, 10.429, 7.698], [3.813, 7.754, 8.151], [1.612, 7.343, 12.577], [8.001, 5.092, 11.106], [9.352, 4.511, 7.588], [2.787, 3.875, 6.284], [9.977, 2.255, 12.664], [4.206, 8.718, 5.804], [8.697, 6.665, 14.382], [10.153, 10.059, 9.372], [0.646, 8.713, 16.27], [2.148, 6.928, 15.001], [9.854, 1.743, 16.327], [7.197, 1.58, 5.645], [7.826, 7.682, 11.574], [3.33, 4.248, 9.411], [5.706, 5.911, 11.648], [8.646, 0.603, 7.638], [4.106, 3.883, 10.782], [1.56, 3.396, 7.232], [2.054, 3.38, 8.777], [3.172, 7.31, 9.556], [7.254, 3.499, 15.222], [0.799, 7.571, 11.215], [3.056, 1.028, 11.152], [4.307, 7.782, 10.622], [7.62, 7.162, 7.943], [9.89, 1.242, 5.402], [4.726, 0.668, 8.728], [4.862, 9.286, 10.956], [3.286, 1.784, 12.515], [8.622, 8.436, 7.94], [0.178, 0.002, 10.8], [6.974, 6.741, 9.357], [3.875, 1.522, 9.812], [5.29, 5.296, 15.294], [9.582, 4.357, 9.184], [0.354, 4.46, 6.953], [0.096, 9.053, 11.599], [4.675, 0.869, 5.468], [4.265, 4.461, 6.637], [9.664, 0.947, 11.648], [3.661, 10.243, 6.073], [1.717, 7.965, 9.922], [8.454, 5.859, 7.359], [10.442, 6.179, 10.971], [5.608, 1.663, 7.805], [8.927, 1.702, 13.827], [6.298, 7.531, 7.056], [2.517, 8.305, 20.386], [6.544, 1.449, 24.424], [4.952, 4.88, 20.78], [5.105, 1.448, 22.898], [6.242, 4.607, 19.154], [10.361, 4.943, 22.894], [6.218, 10.197, 22.611], [8.988, 4.942, 24.362], [3.692, 6.703, 22.419], [10.356, 1.447, 22.895], [3.852, 0.333, 16.322], [5.103, 8.449, 22.904], [3.69, 10.201, 22.416], [7.691, 10.196, 23.996], [8.95, 3.188, 22.411], [3.535, 6.648, 20.082], [7.694, 6.695, 23.996], [7.694, 3.192, 23.994], [7.306, 2.858, 19.229], [10.269, 4.962, 20.77], [3.732, 8.453, 24.376], [9.037, 3.337, 20.196], [2.52, 4.967, 19.83], [8.944, 6.698, 22.411], [9.276, 9.98, 20.303], [6.155, 8.403, 19.14], [1.292, 8.448, 24.423], [0.516, 4.851, 16.05], [2.441, 6.698, 24.0], [1.085, 8.61, 14.271], [6.227, 3.196, 22.603], [9.837, 1.437, 20.644], [7.856, 5.254, 20.155], [3.468, 10.03, 20.25], [0.977, 3.195, 22.603], [6.549, 4.944, 24.424], [0.821, 1.472, 18.295], [2.126, -0.135, 18.672], [8.616, 10.014, 15.392], [2.443, 3.195, 23.997], [1.985, 2.226, 16.951], [4.978, 8.499, 20.798], [0.97, 6.697, 22.61], [7.801, 8.655, 20.178], [0.968, 10.198, 22.61], [9.317, 6.646, 20.288], [2.439, 10.199, 24.0], [8.984, 8.448, 24.366], [9.679, 7.192, 18.456], [9.312, 8.582, 17.104], [3.734, 1.448, 24.372], [3.699, 3.194, 22.415], [3.474, 3.219, 20.325], [6.219, 6.698, 22.612], [1.297, 4.945, 24.423], [10.355, 8.448, 22.896], [5.11, 4.945, 22.899], [3.009, 6.899, 18.086], [5.45, 6.599, 18.847], [10.323, 8.443, 20.824], [8.94, 10.198, 22.409], [9.634, 7.86, 13.821], [4.522, 1.392, 20.644], [6.544, 8.447, 24.426], [1.892, 2.236, 19.78], [9.701, 10.205, 18.356], [1.291, 1.451, 24.425], [7.209, 8.395, 17.389], [6.482, 6.728, 16.256], [4.794, 9.786, 18.605], [3.737, 4.946, 24.368], [8.984, 1.442, 24.369], [4.872, 7.894, 15.943], [8.704, 6.717, 16.031], [4.54, 3.455, 18.514], [5.508, 3.743, 13.131], [1.306, 5.066, 13.854], [2.728, 1.624, 14.743], [9.04, 4.037, 16.427], [5.724, 9.248, 12.304], [7.972, 9.41, 12.922], [10.042, 3.24, 18.491], [2.87, 9.414, 14.348], [2.991, 8.821, 16.958], [0.466, 0.148, 14.392], [3.458, 5.432, 12.782], [4.277, 7.493, 13.702], [4.891, 2.558, 15.441], [5.313, 1.474, 17.488], [7.114, 7.152, 14.242], [2.511, 4.711, 17.205], [3.455, 9.973, 11.319], [9.29, 5.229, 14.005], [0.8, 2.667, 13.484]]}, "run_times": ["melt and quench of 2 cells with the learned potential PET-MAD, 64 runs (166 atoms): 2,621 to 6,286 s each on 4 vCPUs (AMD EPYC, Intel Xeon).", "r²SCAN relaxation, 128 runs (166 atoms): 142 to 2,035 s each on 16 vCPUs (AMD EPYC, Intel Xeon).", "HSE06 single point, 4 runs (166 atoms): 445 to 639 s each on 16 vCPUs (AMD EPYC)."]}